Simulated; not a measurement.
{"property": "formation energy and charge levels of a defect in a 2D semiconductor or insulator", "host": "monolayer antimonene (buckled honeycomb)", "formula": "Sb", "defect": "an adatom of H", "symbol": "H_ad", "series": ["Adatoms on monolayer antimonene, with what is put in changing", "Monolayers with H as an adatom, with the host changing"], "method": "Plane-wave PAW DFT in our DFT code, on a free-standing monolayer that repeats only in its plane, with no symmetry and no vibrations. r²SCAN+rVV10 made 101 rough relaxations in a cell of 24 sites at one k-point, from different sites, remade bonds, random moves and net spins, and from the lowest neutral shapes among 120 relaxations in the learned potential PET-MAD and in another. r²SCAN+rVV10 relaxed the lowest few at each charge in the main cell of 72 sites at Γ, and HSE06, which has no dispersion here, relaxed the lowest few of those, and each charge's shape at the next. r²SCAN+rVV10 also tried HSE06's lowest. rev-vdW-DF2 relaxed only r²SCAN+rVV10's lowest, or failing that HSE06's. Each of these three functionals has its own lattice, which is held. Forces were brought under 0.025 eV/Å. The charges from −2 to +2 were tried. The screened hybrid is a single point on HSE06's structure. It is r²SCAN with a share of exact exchange that follows the sheet's calculated screening, from 7% at short range to 100% at long range. Spin–orbit coupling is only in the values that name it, which are single points with any moment along the normal. Each listed charge's lowest state in the main cell was tested by our DFT code's search for lower electronic states. A charged cell is corrected to a lone defect by our own form of the dielectric-slab correction (after Komsa and others, Phys. Rev. X 4, 031044), with r²SCAN+rVV10's static polarisabilities and the far atoms' potentials.", "lab_check_and_known_error": "This kind missed its lab check for levels, sites and ionisation energies, and passed it for the type of doping. The levels were measured by tunnelling in Mo and W dichalcogenides on substrates, while these sheets are free, and are themselves uncertain by 0.1 to 0.35 eV. With spin–orbit shifts added, HSE06's one-electron levels missed 21 measured depths by 0.30 eV on average (14% of the gap, against a mark of 10%), mostly by being shallower, and ordered 87% of clearly different pairs rightly. Its charge transition levels missed 12 by 0.29 eV (15%), the screened hybrid's by 0.27 (14%), and both ordered only 55% rightly. HSE06 had the measured type of doping in 24 of 26 cases, and the site, shape or spin in 10 of 14, some of them measured on thicker crystals, and two hosts' ionisation energies missed by 3% on average. Before doubtful measurements were set aside those were 25 of 29, 10 of 15 and, for three hosts, 6%. No formation energy was checked against a measurement. In r²SCAN+rVV10, and mostly in Mo and W dichalcogenides, a cell about twice as large moved formation energies and levels by 0.02 eV on average (under 1% of the mean energy or gap), though a shallow carrier's can move by 0.2. In that functional VASP repeated 49 formation energies to 0.02 eV on average (0.7% of their mean size), and 99 levels to under 0.01 eV (0.3% of the gap). In 59 cases from across this kind, a search with three times the starts found an HSE06 state that was over 0.1 eV lower (4% of a typical gap) at 10 of 195 charges, by up to 0.85 eV, though at none in a Mo or W dichalcogenide.", "definitions": "A defect counts as named while its guests stay near their sites and no other atom leaves its own by most of a bond. Other defects of the same atoms, such as swaps, weren't searched in full. Charge transition levels are thermodynamic, between the lowest shapes and spins found at each charge, and include the weakly screened energy of charging a sheet in vacuum. Of the band gaps, only the screened hybrid's and G₀W₀'s have that energy too, so a level just beyond another method's edge (a negative depth) can be inside a free sheet's gap. The screened hybrid's depths can be a few tenths of an eV too large, as its gap is mostly wider than G₀W₀'s and lacks spin–orbit coupling. A substrate or a dielectric would narrow the gap, and make donors and acceptors shallower. A carrier spreads over the cell if its mean weight on the outer half of the atoms is over 60% of that on all. A charge that is only such a carrier isn't counted, and a method that doesn't hold a charge has no value for its levels. A defect that is positive at mid-gap acts as a donor, and one that is negative as an acceptor, while a neutral one may still be a deep trap. There two charges are given where a level lies within 0.1 eV, and a neutral defect's spread carrier counts as given up. The screening length is 2π times the in-plane polarisability. One-electron levels are Kohn–Sham eigenvalues above that method's valence band, aligned by the far atoms with no charge correction. They're among the ten bands on either side of the last filled one, less those that spread over the cell. Without spin or spin–orbit coupling each holds two electrons. HSE06's solid reservoirs have r²SCAN+rVV10's cells, which are scaled to its own minimum unless they hold layers, chains or molecules. In a limit that is rich in one of the host's elements, the monolayer sets the other's, and no further compound is considered. A method in which the monolayer is unstable against its elements has no such limits. Heights count from the bent sheet, and nearest atoms are in Å from the defect's middle, with z along the normal. Moments are Hirshfeld's. A small v is a vacancy.", "notes": ["H_ad(+1) bends or strains the whole cell, so its energy depends on the cell's size.", "At the charge +2, r²SCAN+rVV10 didn't hold a further hole at the defect.", "At the charge -2, r²SCAN+rVV10 didn't hold a further electron at the defect."], "host_values": {"lattice_constants_Å": {"HSE06": [4.08], "r²SCAN+rVV10": [4.071], "rev-vdW-DF2": [4.098]}, "bonds_in_HSE06_Å": {"Sb–Sb": [2.85]}, "band_gap_eV": {"HSE06": 1.8, "screened hybrid": 2.53, "r²SCAN+rVV10": 1.5, "rev-vdW-DF2": 1.22, "r²SCAN+rVV10 with spin–orbit coupling": 1.23, "G₀W₀ from r²SCAN, on HSE06's structure": 2.48}, "valence_band_from_the_vacuum_eV": {"HSE06": -5.24, "screened hybrid": -5.63, "r²SCAN+rVV10": -5.07, "rev-vdW-DF2": -4.96, "r²SCAN+rVV10 with spin–orbit coupling": -4.8}, "static_screening_length_in_r²SCAN+rVV10_Å": 31.1}, "formation_energy_when_neutral_eV": {"from H₂ gas": {"HSE06": 1.13, "r²SCAN+rVV10": 1.08, "rev-vdW-DF2": 1.07}}, "energy_released_as_the_free_neutral_atom_joins_the_sheet_eV": {"HSE06": 1.14, "r²SCAN+rVV10": 1.25, "rev-vdW-DF2": 1.36}, "charge_with_the_Fermi_level_at_mid_gap": {"HSE06": "0", "screened hybrid": "0", "r²SCAN+rVV10": "0", "rev-vdW-DF2": "0"}, "charges_stable_within_the_gap": {"HSE06": [1, 0, -1], "screened hybrid": [1, 0, -1]}, "charge_transition_levels": [{"transition": "(+1/0)", "from_the_vacuum_eV": {"HSE06": -4.64, "screened hybrid": -4.76, "r²SCAN+rVV10": -4.75, "rev-vdW-DF2": -4.77, "r²SCAN+rVV10 with spin–orbit coupling": -4.77}, "above_the_valence_band_eV": {"HSE06": 0.6, "screened hybrid": 0.87, "r²SCAN+rVV10": 0.32, "rev-vdW-DF2": 0.19, "r²SCAN+rVV10 with spin–orbit coupling": 0.04}, "below_the_conduction_band_eV": {"HSE06": 1.2, "screened hybrid": 1.65, "r²SCAN+rVV10": 1.18, "rev-vdW-DF2": 1.03, "r²SCAN+rVV10 with spin–orbit coupling": 1.2}}, {"transition": "(0/-1)", "from_the_vacuum_eV": {"HSE06": -3.92, "screened hybrid": -3.91, "r²SCAN+rVV10": -3.92, "rev-vdW-DF2": -4.01, "r²SCAN+rVV10 with spin–orbit coupling": -3.9}, "above_the_valence_band_eV": {"HSE06": 1.33, "screened hybrid": 1.72, "r²SCAN+rVV10": 1.15, "rev-vdW-DF2": 0.94, "r²SCAN+rVV10 with spin–orbit coupling": 0.9}, "below_the_conduction_band_eV": {"HSE06": 0.48, "screened hybrid": 0.81, "r²SCAN+rVV10": 0.35, "rev-vdW-DF2": 0.28, "r²SCAN+rVV10 with spin–orbit coupling": 0.33}}], "agreement_of_the_methods": "HSE06, r²SCAN+rVV10 and rev-vdW-DF2 agree on the sign of the formation energy from the elements, and span 0.06 eV, or 5% of the largest. HSE06, screened hybrid, r²SCAN+rVV10 and rev-vdW-DF2 agree on its charge at mid-gap. From the vacuum, the 4 functionals' (+1/0) levels span 0.13 eV, or 7% of HSE06's gap. From the vacuum, the 4 functionals' (0/-1) levels span 0.10 eV, or 6% of HSE06's gap.", "states": [{"charge": 1, "method": "HSE06", "net_spin_μB": 0, "structure": "One H lies 0.90 Å beyond the sheet's outer plane of atoms, in line with a site of Sb along the normal, with 1 Sb at 1.70 Å. The sheet bends by 0.6 Å across the cell.", "Bader_charges_e": ["H -0.25"], "one_electron_levels_in_the_gap_eV": {"HSE06": ["1.35: empty, 97% on Sb"], "r²SCAN+rVV10 with spin–orbit coupling": ["0.77 (×2): empty"]}, "charge_correction_eV": 0.62, "nearest_atoms": ["H 0.00 0.00 1.17", "Sb 0.01 -0.01 -0.53", "Sb 0.01 2.67 -1.43", "Sb 2.33 -1.35 -1.42", "Sb -2.31 -1.35 -1.43", "Sb -2.03 3.49 0.39", "Sb 2.04 3.49 0.40", "Sb -4.04 0.01 0.39", "Sb -2.00 -3.51 0.40", "Sb 4.05 0.01 0.41", "Sb 2.01 -3.51 0.41"], "next_states_found": [{"higher_by_eV": {"HSE06": 0.75}, "net_spin_μB": 0, "structure": "One H lies 1.33 Å beyond the sheet's outer plane of atoms, leaning from its nearest atom, with 1 Sb at 1.72 Å. Of the host's atoms, these have drawn apart: Sb–Sb from 2.85 to 3.96 Å. The sheet bends by 0.4 Å across the cell."}]}, {"charge": 0, "method": "HSE06", "net_spin_μB": 1, "structure": "One H lies 1.33 Å beyond the sheet's outer plane of atoms, leaning from its nearest atom, with 1 Sb at 1.73 Å. Of the host's atoms, these have drawn apart: Sb–Sb from 2.85 to 3.72 Å. The sheet bends by 0.3 Å across the cell.", "largest_moments_μB": ["Sb 0.64"], "Bader_charges_e": ["H -0.33"], "one_electron_levels_in_the_gap_eV": {"HSE06": ["1.07: down, empty, 97% on Sb"], "r²SCAN+rVV10 with spin–orbit coupling": ["0.55: empty"]}, "nearest_atoms": ["H 0.00 0.00 2.39", "Sb 1.30 -0.75 1.53", "Sb -0.59 2.76 1.03", "Sb -2.69 -0.87 1.03", "Sb 1.49 1.39 -0.34", "Sb -0.46 -1.99 -0.34", "Sb -2.56 1.48 -0.59"], "next_states_found": [{"higher_by_eV": {"HSE06": 0.12}, "net_spin_μB": 1, "structure": "One Sb lies 1.66 Å inwards from a site of Sb, with 1 H at 1.71 Å and 3 Sb at 2.96 Å. One H lies on a site of Sb, with 1 Sb at 1.71 Å. The sheet bends by 0.7 Å across the cell."}, {"higher_by_eV": {"HSE06": 0.13}, "net_spin_μB": 1, "structure": "One H lies in the sheet's middle plane, bridging two atoms, with 2 Sb at 1.92 Å. Of the host's atoms, these have drawn apart: Sb–Sb from 2.85 to 3.85 Å. The sheet bends by 0.2 Å across the cell."}]}, {"charge": -1, "method": "HSE06", "net_spin_μB": 0, "structure": "One H lies 1.19 Å beyond the sheet's outer plane of atoms, leaning from its nearest atom, with 1 Sb at 1.77 Å. Of the host's atoms, these have drawn apart: Sb–Sb from 2.85 to 3.62 Å. The sheet bends by 0.4 Å across the cell.", "Bader_charges_e": ["H -0.38"], "one_electron_levels_in_the_gap_eV": {"HSE06": ["0.80: filled, 97% on Sb"], "r²SCAN+rVV10 with spin–orbit coupling": ["0.49 (×2): filled"]}, "charge_correction_eV": 0.61, "nearest_atoms": ["H 0.00 0.00 2.28", "Sb 1.37 -0.79 1.47", "Sb -2.62 -0.91 1.12", "Sb -0.52 2.72 1.12", "Sb 1.52 1.36 -0.36", "Sb -0.42 -2.00 -0.35", "Sb -2.52 1.45 -0.47"], "next_states_found": [{"higher_by_eV": {"HSE06": 0.21}, "net_spin_μB": 0, "structure": "One H lies 0.27 Å beyond the sheet's outer plane of atoms, leaning from its nearest atom, with 1 Sb at 1.72 Å. Of the host's atoms, these have drawn apart: Sb–Sb from 2.85 to 4.48 Å. The sheet bends by 0.5 Å across the cell."}]}], "lowest_neutral_shapes_of_the_search": [{"method": "r²SCAN+rVV10, roughly, in the small cell", "above_the_lowest_eV": 0.0, "net_spin_μB": 1, "structure": "One H lies 1.28 Å beyond the sheet's outer plane of atoms, leaning from its nearest atom, with 1 Sb at 1.74 Å. Of the host's atoms, these have drawn apart: Sb–Sb from 2.86 to 3.71 Å. The sheet bends by 0.2 Å across the cell."}, {"method": "r²SCAN+rVV10, roughly, in the small cell", "above_the_lowest_eV": 0.05, "net_spin_μB": 1, "structure": "One H lies 1.22 Å beyond the sheet's outer plane of atoms, leaning from its nearest atom, with 1 Sb at 1.75 Å. Of the host's atoms, these have drawn apart: Sb–Sb from 2.86 to 3.36 Å."}, {"method": "r²SCAN+rVV10, roughly, in the small cell", "above_the_lowest_eV": 0.11, "net_spin_μB": 1, "structure": "One H lies in the sheet's middle plane, bridging two atoms, with 2 Sb at 1.92 Å. Of the host's atoms, these have drawn apart: Sb–Sb from 2.86 to 3.84 Å."}, {"method": "r²SCAN+rVV10, roughly, in the small cell", "above_the_lowest_eV": 0.12, "net_spin_μB": 1, "structure": "One H lies 0.51 Å beyond the sheet's outer plane of atoms, leaning from its nearest atom, with 1 Sb at 1.72 Å. Of the host's atoms, these have drawn apart: Sb–Sb from 2.86 to 4.24 Å. The sheet bends by 0.3 Å across the cell."}], "run_times": ["r²SCAN+rVV10 single point in our DFT code (24 atoms): 11 s on 4 vCPUs (AMD EPYC).", "r²SCAN+rVV10 rough relaxations of the search, up to eight in turn, in our DFT code, 20 runs (25 atoms): 48 to 6,179 s each on 4 vCPUs (AMD EPYC, Intel Xeon).", "relaxations with a learned potential, and not DFT (25 atoms): 11 s on one shared H100.", "relaxations with the learned potential PET-MAD, and not DFT (25 atoms): 54 s on 16 vCPUs (AMD EPYC).", "r²SCAN+rVV10 single point in our DFT code, 5 runs (72 to 73 atoms): 45 to 183 s each on 16 vCPUs (AMD EPYC, Intel Xeon).", "r²SCAN+rVV10 relaxation in our DFT code, 11 runs (73 atoms): 157 to 804 s each on 16 vCPUs (AMD EPYC, Intel Xeon).", "HSE06 single point in our DFT code (72 atoms): 11 s on one H200.", "HSE06 relaxation in our DFT code, 5 runs (73 atoms): 322 to 2,365 s each on 16 vCPUs (AMD EPYC, Intel Xeon).", "HSE06 relaxation in our DFT code, 4 runs (73 atoms): 14 to 23 s each on one H200.", "HSE06 search for a lower electronic state in our DFT code, 3 runs (73 atoms): 35 to 42 s each on one H200.", "r²SCAN+rVV10 search for a lower electronic state in our DFT code, in which at least one calculation stopped for want of memory, 2 runs (73 atoms): 129 to 149 s each on 16 vCPUs (AMD EPYC, Intel Xeon).", "r²SCAN+rVV10 search for a lower electronic state in our DFT code, 2 runs (73 atoms): 11 s each on one H200.", "screened hybrid single point in our DFT code (72 atoms): 38 s on one H200.", "screened hybrid single point with a search for a lower electronic state in our DFT code, 3 runs (73 atoms): 55 to 118 s each on one H200.", "rev-vdW-DF2 single point in our DFT code (72 atoms): 94 s on 16 vCPUs (Intel Xeon).", "rev-vdW-DF2 relaxation with a search for a lower electronic state in our DFT code, 3 runs (73 atoms): 156 to 400 s each on 16 vCPUs (Intel Xeon).", "r²SCAN+rVV10 spin–orbit single point in our DFT code (72 atoms): 11 s on one H200.", "r²SCAN+rVV10 spin–orbit single point with a search for a lower electronic state in our DFT code, 3 runs (73 atoms): 11 to 29 s each on one H200.", "r²SCAN+rVV10 search for a lower electronic state in our DFT code (73 atoms): 189 s on 16 vCPUs (AMD EPYC)."]}